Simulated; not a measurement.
{"formula": "BaPdNp2S4", "space_group": "Cmcm", "property": "orbital make-up of the electronic states", "method": {"name": "r²SCAN, with Löwdin's projections of the states", "program": "our DFT code", "known_error": "In our tests on 61 crystals, our DFT code and VASP agreed within 0.05 eV on a centre and 1 point on a share nine times in ten, but another choice of orbitals often changes a share by 10 to 60% of itself, and typically moves a centre by 0.1 eV, or by 0.3 for an early metal's d and 0.7 for a metal's p."}, "notes": ["Our DFT code projects the states on free atoms' orbitals, made orthogonal by Löwdin's method, and our own script averages over energy, so counts and shares are approximate.", "A shell's centre is the mean energy of the middle 80% of its filled states, over all its element's atoms, and its marks are the means around their 10% and 90% points. Its count includes its share of the bonds, so a formally empty shell has one too.", "Energies are from the valence-band top, and states are counted down to −12 eV, or −17 for Ba 5p, Np 6d and S 3p. A shell may have gaps between its marks, so its centre is a mean and needn't be a level. Weight in a distant band can pull a mark far out, and the centre too.", "In reality the 5f states of Np are much changed by spin–orbit coupling and by correlation, which are left out, so their figures are only a rough guide.", "The shares of the highest filled and the lowest empty state are means over any states that are degenerate with them. Those within 0.3 eV can differ, since a flatter band nearby can outweigh that state.", "The rest of the states lies in shells that aren't named, such as most elements' outer s, or in no orbital, as between the atoms. Most metals' empty p shells aren't projected on, so their neighbours' counts and shares take in part of that weight.", "The empty d shell of Ba is projected on for the shares, and not for the counts.", "The d shells of Ba and Np are wide enough to take in part of the neighbours' states, so their weight in the filled states can be too high.", "These states are calculated without spin–orbit coupling, which would split Ba 5p.", "The remaining notes are on the crystal's structure and ground state.", "A partly filled 5f shell has several states in r²SCAN, and a calculation can end in one that is up to 0.1 eV per atom above the lowest, with another gap and another ranking of the magnetic orders.", "The ground state's moments on neptunium are the spins alone, without the orbital moments that spin–orbit coupling brings. The real moments on neptunium, and their order, may be quite different, or they may vanish.", "r²SCAN puts the filled 5f levels of neptunium too high and the empty ones too low, so the real gap may be much wider than r²SCAN's.", "With spin–orbit coupling a gap in r²SCAN is usually too narrow, so it needn't be nearer the real one than the gap without.", "r²SCAN can choose the wrong magnetic order, or give one to a crystal that really has none."], "structure": {"cell": {"a": 4.106, "b": 13.703, "c": 13.914}, "sites": [["Ba", "4c", 0, 0.1124, 0.25], ["Pd", "4c", 0, 0.8431, 0.25], ["Np", "8f", 0, 0.367, 0.0672], ["S", "4a", 0, 0, 0], ["S", "4c", 0, 0.4469, 0.25], ["S", "8f", 0, 0.2691, 0.6112]], "relaxed_in": "r²SCAN", "starting_structure": "a calculated one from the Alexandria database"}, "values": {"filled_shells": {"Ba 5p": {"electrons_per_atom": 6.0, "centre_eV": -13.68, "lower_mark_eV": -14.6, "upper_mark_eV": -12.7}, "Pd 4d": {"electrons_per_atom": 9.3, "centre_eV": -2.66, "lower_mark_eV": -4.9, "upper_mark_eV": -1.2}, "Np 6d": {"electrons_per_atom": 2.0, "centre_eV": null, "lower_mark_eV": null, "upper_mark_eV": -1.5}, "Np 5f": {"electrons_per_atom": 4.2, "centre_eV": -0.74, "lower_mark_eV": -2.1, "upper_mark_eV": -0.4}, "S 3p": {"electrons_per_atom": 4.7, "centre_eV": -3.91, "lower_mark_eV": -5.3, "upper_mark_eV": -1.9}}, "shares_within_0.3_eV_of_the_valence_band_top_percent": {"Np 5f": 68, "S 3p": 16, "Pd 4d": 7, "Np 6d": 5, "Ba 5d": 2, "the rest": 2}, "shares_within_0.3_eV_of_the_conduction_band_bottom_percent": {"Np 6d": 52, "Np 5f": 23, "S 3p": 9, "Pd 4d": 5, "Ba 5d": 5, "the rest": 5}, "shares_of_the_highest_filled_state_percent": {"Np 5f": 61, "S 3p": 24, "Pd 4d": 7, "Np 6d": 3, "Ba 5d": 1, "the rest": 3}, "shares_of_the_lowest_empty_state_percent": {"Np 6d": 56, "Np 5f": 16, "S 3p": 11, "Pd 4d": 7, "Ba 5d": 3, "the rest": 7}}, "ground_state": {"method": "r²SCAN", "program": "our DFT code", "energy_above_hull_meV_per_atom": 0, "magnetic_order": "antiferromagnetic"}, "notes_on_the_results": {"notes": ["Part of Np 6d lies far down, among the s bands, which pull its lower mark down to −13.4 eV, and can pull its centre too, which comes out at −4.85 eV, so neither is given as a value.", "The highest energy at which Ba 5p holds most of the states is −13.45 eV, with no empty range between that and the next filled states."]}, "run_times": {"this_property": ["Our DFT code, r²SCAN single point with density of states, 2 runs (16 atoms, 192 k-points, 784-point k-mesh for the density of states, spin-polarised): 5.4 to 6.8 min each on 16 vCPUs (Intel Xeon).", "Of these, the runs added for the analysis of the shells (methods run: r²SCAN) used 86 vCPU-minutes.", "Of these, the runs added for the analysis of the band edges (methods run: r²SCAN) used 1.8 vCPU-hours.", "A calculation may also rest on runs that weren't added for it."]}}